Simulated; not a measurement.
{"formula": "RbNaBeI4", "space_group": "P2_1/m", "property": "electric field gradients and quadrupole couplings", "method": {"name": "r²SCAN+rVV10", "program": "dft", "known_error": "In our tests on 74 crystals, 83 quadrupole couplings of various elements lay typically 10% from the measured ones, and within 25% four times in five, though small ones can be far off."}, "notes": ["The gradients are for atoms at rest. Vzz is the tensor's principal value of largest size. A coupling is the size of eQVzz/h, for the isotope's tabulated quadrupole moment Q (Stone, IAEA, INDC(NDS)-0833, 2021). A site's number counts its element's sites in the structure's order.", "Spin–orbit coupling is left out, which can move the gradients at and beside I. In our tests it moved some heavy elements' by next to nothing, and Bi's in Bi₂Se₃ by over half.", "The remaining notes are on the crystal's structure and ground state.", "The gap of a halide in r²SCAN+rVV10 is typically 25 to 35% too narrow, by our tests.", "With spin–orbit coupling a gap in r²SCAN+rVV10 is usually too narrow, so it needn't be nearer the real one than the gap without."], "caution": "Some of these results are doubtful; see the notes after them.", "values": {"sites": {"Rb": {"Vzz_1e21_V_per_m2": -1.6, "asymmetry": 0.73, "isotope": "87Rb", "quadrupole_coupling_size_MHz": 5.16, "highest_NQR_line_MHz": 2.8}, "Na": {"Vzz_1e21_V_per_m2": -0.41, "asymmetry": 0.66, "isotope": "23Na", "quadrupole_coupling_size_MHz": 1.03, "highest_NQR_line_MHz": 0.549}, "Be": {"Vzz_1e21_V_per_m2": 0.046, "asymmetry": 0.94, "isotope": "9Be", "quadrupole_coupling_size_MHz": 0.059, "highest_NQR_line_MHz": 0.034}, "I1": {"Vzz_1e21_V_per_m2": 28.4, "asymmetry": 0.06, "Vzz_axis": "towards a neighbouring Be", "isotope": "127I", "quadrupole_coupling_size_MHz": 473, "highest_NQR_line_MHz": 142}, "I2": {"Vzz_1e21_V_per_m2": 31.7, "asymmetry": 0.27, "Vzz_axis": "towards a neighbouring Be", "isotope": "127I", "quadrupole_coupling_size_MHz": 528, "highest_NQR_line_MHz": 156}, "I3": {"Vzz_1e21_V_per_m2": 24.2, "asymmetry": 0.05, "Vzz_axis": "towards a neighbouring Be", "isotope": "127I", "quadrupole_coupling_size_MHz": 402, "highest_NQR_line_MHz": 121}}}, "structure": {"cell": {"a": 7.254, "b": 7.843, "c": 9.549, "beta": 108.54}, "sites": [["Rb", "2e", 0.2457, 0.25, 0.4359], ["Na", "2e", 0.2703, 0.25, 0.9443], ["Be", "2e", 0.7073, 0.25, 0.8163], ["I", "2e", 0.8905, 0.25, 0.6417], ["I", "2e", 0.9191, 0.25, 0.067], ["I", "4f", 0.5053, 0.5033, 0.2274]], "relaxed_in": "r²SCAN+rVV10", "starting_structure": "a calculated one from the Alexandria database"}, "ground_state": {"method": "r²SCAN+rVV10", "program": "dft", "energy_above_hull_meV_per_atom": 15, "magnetic_order": "none"}, "notes_on_the_results": {"notes": ["By Löwdin's projections, I1's p orbital along the axis of Vzz holds 1.62 electrons, and the two across it 1.90 each on average; I2's p orbital along the axis of Vzz holds 1.61 electrons, and the two across it 1.90 each on average; I3's p orbital along the axis of Vzz holds 1.61 electrons, and the two across it 1.89 each on average. These counts move charge from anions to cations, so they compare only between sites with like neighbours, and to about 0.03 electron. In our tests such counts followed large changes of a gradient, but not always those of about 10%.", "Where the asymmetry is near 1, Vzz's sign and axis say little."]}, "run_times": {"this_property": ["r²SCAN+rVV10 single point with electric field gradients (14 atoms, 80 k-points): 12 s on 16 vCPUs (Intel Xeon).", "r²SCAN+rVV10 single point (14 atoms, 80 k-points): 19 s on 16 vCPUs (Intel Xeon).", "Together these used 8.3 vCPU-minutes."]}}